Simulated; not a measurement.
{"formula": "RaGa2Br8", "space_group": "C2/m", "property": "band gap", "method": {"name": "HSE06, without phonons or spin–orbit coupling, but for the values that name the coupling", "program": "dft"}, "notes": ["The change that spin–orbit coupling makes to the gap is from HSE06 made self-consistent with it.", "The remaining notes are on the crystal's structure and ground state.", "Nearly all the compounds of Ra from which the hull is built are copies of like elements' compounds, so a missing competing phase is likelier than usual."], "caution": "The crystal's structure or ground state is in some doubt; see the notes after the results.", "structure": {"cell": {"a": 13.42, "b": 7.266, "c": 8.239, "beta": 109.62}, "sites": [["Ra", "2a", 0, 0, 0], ["Ga", "4i", 0.2019, 0, 0.6895], ["Br", "4i", 0.1804, 0, 0.3953], ["Br", "4i", 0.3852, 0, 0.8267], ["Br", "8j", 0.122, 0.2538, 0.7684]], "relaxed_in": "r²SCAN+rVV10", "starting_structure": "a guess, made by putting other elements into another crystal's structure, with its cell estimated from like compounds, by learned potentials and a fit to DFT's volumes"}, "values": {"band_gap_eV": 4.25, "gap_type": "direct", "valence_top_at": "Γ", "conduction_bottom_at": "Γ", "least_direct_gap_eV": 4.25, "band_gap_with_spin_orbit_eV": 4.13, "least_direct_gap_with_spin_orbit_eV": 4.13}, "ground_state": {"method": "r²SCAN+rVV10", "program": "dft", "energy_above_hull_meV_per_atom": 0, "band_gap_eV": 3.55, "band_gap_with_spin_orbit_eV": 3.46, "magnetic_order": "none"}, "notes_on_the_results": {"notes": ["The remaining notes are on the crystal's structure and ground state.", "The crystal's relaxation moved far from the starting structure."], "on_the_method": {"known_error": "In our tests on ten ionic halides to which it gave 4 to 6 eV, HSE06 was 1.1 to 2.6 eV narrower than the measured band gap."}}, "run_times": {"this_property": ["HSE06 single point with band energies (11 atoms, 18 k-points, bands at 4 k-points): 15 s on 16 vCPUs (Intel Xeon).", "HSE06 single point (11 atoms, 12 k-points): 10 s on 16 vCPUs (Intel Xeon).", "HSE06+SOC single point (11 atoms, 12 k-points): 3.0 min on 32 vCPUs (Intel Xeon).", "Together these used 1.7 vCPU-hours."]}}